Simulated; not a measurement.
{"formula": "NaLiIn2Te4", "space_group": "I-4", "property": "effective masses", "method": {"name": "r²SCAN+rVV10 without spin–orbit coupling or phonons, as the bare bands' conductivity masses, averaged over each edge's carriers at 300 K", "program": "The DFT code and BoltzTraP2 26.3.1", "known_error": "In our tests against HSE06 with spin–orbit coupling, r²SCAN's mean masses were 8% off for the electrons of 12 semiconductors and 13% off for the holes of nine, which were mostly too light."}, "notes": ["A carrier's mass is the harmonic mean over directions.", "The distance to the next band is the least at one k-point, among the states within 0.1 eV of the edge.", "Spin–orbit coupling on its heavy atoms can change the masses markedly.", "The remaining notes are on the crystal's structure and ground state.", "The gap in r²SCAN+rVV10 is typically 20 to 30% too narrow, by our tests.", "With spin–orbit coupling a gap in r²SCAN+rVV10 is usually too narrow, so it needn't be nearer the real one than the gap without."], "structure": {"cell": {"a": 6.772, "c": 12.32}, "sites": [["Na", "2a", 0, 0, 0], ["Li", "2c", 0, 0.5, 0.25], ["In", "2b", 0, 0, 0.5], ["In", "2d", 0, 0.5, 0.75], ["Te", "8g", 0.2365, 0.2368, 0.3678]], "relaxed_in": "r²SCAN+rVV10", "starting_structure": "a calculated one from the Open Quantum Materials Database"}, "values": {"electron_mass_mₑ": 0.27, "electron_masses_by_direction_mₑ": {"in the ab plane": 0.26, "along c": 0.29}, "electron_density_of_states_mass_mₑ": 0.25, "effective_density_of_conduction_states_at_300_K_per_cm3": 3.2e+18, "conduction_bottom_at": "Γ", "distance_to_the_next_conduction_band_eV": 0.9, "hole_mass_mₑ": 0.84, "hole_masses_by_direction_mₑ": {"in the ab plane": 0.96, "along c": 0.67}, "hole_density_of_states_mass_mₑ": 0.89, "effective_density_of_valence_states_at_300_K_per_cm3": 2.1e+19, "valence_top_at": "Γ", "distance_to_the_next_valence_band_eV": 0.08}, "ground_state": {"method": "r²SCAN+rVV10", "program": "dft", "energy_above_hull_meV_per_atom": 25, "magnetic_order": "none"}, "run_times": {"this_property": ["r²SCAN+rVV10 single point with band energies (8 atoms, 32 k-points, bands at 34 k-points): 18 s on 4 vCPUs (Intel Xeon).", "r²SCAN+rVV10 single point with band energies, 5 runs (8 atoms, 32 k-points): from 13 s (bands at 221 k-points) to 25 s (bands at 320 k-points) on 16 vCPUs, summing to 89 s.", "BoltzTraP2, band interpolation and Boltzmann transport (8 atoms, 4 bands, 673 irreducible k-points): 21 s on 4 vCPUs (Intel Xeon).", "Together these used 26 vCPU-minutes."]}}